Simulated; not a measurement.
{"formula": "CeFe2Si2", "space_group": "I4/mmm", "property": "shifts of the vibrations at Γ with pressure", "method": {"name": "harmonic modes at Γ, from force constants by displacements in r²SCAN, in cells with 2% less and more volume, with the shape and atoms relaxed, in the same magnetic order", "program": "The DFT code, with our own scripts for the modes and their slopes", "known_error": "In our only test on a metal, Sb, the slope was nearly twice the measured one, while in 14 insulators without moments, half of 62 measured slopes, all under 10 cm⁻¹ per GPa, were met within 0.4."}, "notes": ["A Grüneisen parameter is −d ln ν/d ln V, and a slope is that times the frequency over the bulk modulus, both at zero pressure and 0 K.", "In our tests, two codes' Grüneisen parameters differed by up to 0.15 for lines above 170 cm⁻¹, and mostly by up to 0.4 for those from 90 to 150, and none under 90 was compared. For a line near 90 cm⁻¹ that pressure softens fast, they were −5.9 and −4.4.", "In our tests on 20 non-magnetic metals in r²SCAN, 1.5 times the k-points along each axis changed the highest line's Grüneisen parameter by 3% or less in 18, and by 10 and 14% in the other two.", "The k-points can move a metal's low modes far: in our tests a denser mesh raised one by half in one metal, and made a large imaginary one real in another.", "The remaining notes are on the crystal's structure and ground state.", "r²SCAN leaves the 4f electron of trivalent Ce at the Fermi level, which can make an insulator a metal. A partly filled 4f shell has several states in r²SCAN, and a calculation can end in one that is up to 0.1 eV per atom above the lowest.", "r²SCAN can give a metal moments that are too large, or that the real one lacks, and can choose the wrong order."], "caution": "Some of these results are doubtful; see the notes after them.", "structure": {"cell": {"a": 3.941, "c": 10.59}, "sites": [["Ce", "2a", 0, 0, 0], ["Fe", "4d", 0, 0.5, 0.25], ["Si", "4e", 0, 0, 0.3832]], "relaxed_in": "r²SCAN", "starting_structure": "a calculated one from the Materials Project"}, "values": {"highest_mode_slope_cm-1_per_GPa": 6.9, "highest_mode_gruneisen_parameter": 2.2, "least_gruneisen_parameter_of_modes_from_50_cm-1": 0.98, "modes": [{"frequency_cm-1": 136, "symmetry": "Eg", "allowed_in": "Raman", "gruneisen_parameter": 1.8, "slope_cm-1_per_GPa": 2.1, "kinetic_energy_and_motion": "Fe 81%, Si 19%"}, {"frequency_cm-1": 150, "symmetry": "Eu", "allowed_in": "infrared", "gruneisen_parameter": 1.8, "slope_cm-1_per_GPa": 2.4, "kinetic_energy_and_motion": "Ce 52%, Fe 43%"}, {"frequency_cm-1": 153, "symmetry": "A2u", "allowed_in": "infrared", "gruneisen_parameter": 2.0, "slope_cm-1_per_GPa": 2.6, "kinetic_energy_and_motion": "Ce 54%, Fe 32%"}, {"frequency_cm-1": 225, "symmetry": "B1g", "allowed_in": "Raman", "gruneisen_parameter": 0.98, "slope_cm-1_per_GPa": 1.9, "kinetic_energy_and_motion": "Fe 100%"}, {"frequency_cm-1": 323, "symmetry": "Eu", "allowed_in": "infrared", "gruneisen_parameter": 1.5, "slope_cm-1_per_GPa": 4.3, "kinetic_energy_and_motion": "Si 77%, Fe 21%; stretches Fe–Si"}, {"frequency_cm-1": 325, "symmetry": "A2u", "allowed_in": "infrared", "gruneisen_parameter": 1.44, "slope_cm-1_per_GPa": 4.1, "kinetic_energy_and_motion": "Si 68%, Fe 32%; stretches Fe–Si"}, {"frequency_cm-1": 349, "symmetry": "Eg", "allowed_in": "Raman", "gruneisen_parameter": 1.26, "slope_cm-1_per_GPa": 3.9, "kinetic_energy_and_motion": "Si 81%, Fe 19%; stretches Fe–Si"}, {"frequency_cm-1": 356, "symmetry": "A1g", "allowed_in": "Raman", "gruneisen_parameter": 2.2, "slope_cm-1_per_GPa": 6.9, "kinetic_energy_and_motion": "Si 100%; stretches Si–Si and Fe–Si"}], "bulk_modulus_GPa": 114, "percent_change_of_axes_for_1_percent_of_volume": {"a": 0.34, "c": 0.33}}, "ground_state": {"method": "r²SCAN", "program": "dft", "energy_above_hull_meV_per_atom": 0, "magnetic_order": "ferromagnetic"}, "notes_on_the_results": {"notes": ["If it's really a metal, free electrons largely hide the infrared lines.", "A separate calculation of its harmonic spectrum, by frozen waves, found no imaginary mode at its own wavevectors."]}, "run_times": {"this_property": ["r²SCAN relaxation in a fixed cell, 5 runs (5 atoms, 1,125 k-points, spin-polarised): from 24 s (1 step) to 48 s (3 steps) on 16 vCPUs (AMD EPYC), summing to 3.1 min.", "r²SCAN finite-difference Γ-point phonons with their ground state, 3 runs (5 atoms, 1,125 k-points, spin-polarised): 2.1 to 4.1 min each on 16 vCPUs (Intel Xeon), summing to 9.2 min.", "Together these used 3.3 vCPU-hours."]}}